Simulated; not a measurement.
{"formula": "Er2YbSe4", "space_group": "Pnma", "property": "Bader charges", "method": {"name": "r²SCAN+rVV10, with Bader's analysis of the density", "program": "our DFT code", "known_error": "In our tests on ten compounds of lanthanides with 4f in the core, our DFT code's charge on the lanthanide was 0.03 to 0.08 e higher than VASP's, and no other element's differed by more."}, "notes": ["A Bader charge is not an oxidation state: in a salt it's usually smaller, and in an alloy it also counts how the atoms share the space.", "Our own script averages the atoms' charges, and gives any maximum of the density on a bond between two like atoms of a non-metal or metalloid to those atoms.", "Electrons between the atoms, as in an electride, count as an atom's unless the density has a maximum there.", "The values leave out spin–orbit coupling.", "The remaining notes are on the crystal's structure and ground state.", "Er is calculated as trivalent, with its 4f electrons held in the core, so their moment and levels are left out. Its PAW file is pslibrary's, regenerated with an added f projector that was set by agreement with VASP.", "r²SCAN binds trivalent Yb too weakly, by about 0.6 eV for each Yb atom beyond its usual error, and divalent YbCl₂ by 0.4, in our tests against measurement.", "The ground state's values with spin–orbit coupling are our DFT code's without it, plus the changes that VASP finds in r²SCAN, since our DFT code can't add it with our PAW files that hold 4f electrons in the core."], "caution": "The crystal's structure or ground state is in some doubt; see the notes after the results.", "structure": {"cell": {"a": 13.262, "b": 3.974, "c": 13.492}, "sites": [["Er", "4c", 0.1078, 0.25, 0.0795], ["Er", "4c", 0.1479, 0.25, 0.6996], ["Yb", "4c", 0.3691, 0.25, 0.9148], ["Se", "4c", 0.0345, 0.25, 0.879], ["Se", "4c", 0.2144, 0.25, 0.2626], ["Se", "4c", 0.2557, 0.25, 0.5202], ["Se", "4c", 0.4714, 0.25, 0.1141]], "relaxed_in": "r²SCAN+rVV10", "starting_structure": "a calculated one from the Materials Project"}, "values": {"mean_charges_e": {"Er": 1.88, "Yb": 1.55, "Se": -1.33}, "mean_basin_volumes_Å3": {"Er": 15.5, "Yb": 16.7, "Se": 32.5}}, "ground_state": {"method": "r²SCAN+rVV10", "program": "our DFT code", "energy_above_hull_meV_per_atom": 0, "magnetic_order_without_the_4f_moments_of_Er": "none"}, "notes_on_the_results": {"notes": ["The remaining notes are on the crystal's structure and ground state.", "r²SCAN puts ytterbium's filled 4f states too high, which often closes a gap. In that functional the crystal's electrons nearly fill whole bands, so the real one may well be a semiconductor.", "Spin–orbit coupling takes the ground state's density of states at the Fermi level from 0.36 to 0.68 per eV per atom. So large a change may come from a sharp peak, and is then unreliable."]}, "run_times": {"this_property": ["Our DFT code, r²SCAN+rVV10 single point with Bader charges (28 atoms, 126 k-points): 2.3 min on 16 vCPUs (AMD EPYC)."]}}